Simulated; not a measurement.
{"formula": "GeI2", "space_group": "P-3m1", "property": "orbital make-up of the electronic states", "method": {"name": "r²SCAN+rVV10, with Löwdin's projections of the states", "program": "our DFT code", "known_error": "In our tests on 61 crystals, our DFT code and VASP agreed within 0.05 eV on a centre and 1 point on a share nine times in ten, but another choice of orbitals often changes a share by 10 to 60% of itself, and typically moves a centre by 0.1 eV, or by 0.3 for an early metal's d and 0.7 for a metal's p."}, "notes": ["Our DFT code projects the states on free atoms' orbitals, made orthogonal by Löwdin's method, and our own script averages over energy, so counts and shares are approximate.", "A shell's centre is the mean energy of the middle 80% of its filled states, over all its element's atoms, and its marks are the means around their 10% and 90% points. Its count includes its share of the bonds, so a formally empty shell has one too.", "Energies are from the valence-band top, and states are counted down to −17 eV. A shell may have gaps between its marks, so its centre is a mean and needn't be a level. Weight in a distant band can pull a mark far out, and the centre too.", "The shares of the highest filled and the lowest empty state are means over any states that are degenerate with them. Those within 0.3 eV can differ, since a flatter band nearby can outweigh that state.", "The rest of the states lies in shells that aren't named, such as most elements' outer s, or in no orbital, as between the atoms.", "These states are calculated without spin–orbit coupling, which would split I 5p.", "The remaining notes are on the crystal's structure and ground state.", "The gap of a halide in r²SCAN+rVV10 is typically 25 to 35% too narrow, by our tests.", "With spin–orbit coupling a gap in r²SCAN+rVV10 is usually too narrow, so it needn't be nearer the real one than the gap without."], "values": {"filled_shells": {"Ge 4s": {"electrons_per_atom": 2.0, "centre_eV": -6.54, "lower_mark_eV": -9.4, "upper_mark_eV": -0.5}, "Ge 4p": {"electrons_per_atom": 1.9, "centre_eV": null, "lower_mark_eV": null, "upper_mark_eV": -1.9}, "I 5p": {"electrons_per_atom": 5.1, "centre_eV": -2.1, "lower_mark_eV": -4.3, "upper_mark_eV": -0.6}}, "shares_within_0.3_eV_of_the_valence_band_top_percent": {"I 5p": 77, "Ge 4s": 20, "Ge 4p": 1, "the rest": 1}, "shares_within_0.3_eV_of_the_conduction_band_bottom_percent": {"Ge 4p": 75, "I 5p": 11, "the rest": 14}, "shares_of_the_highest_filled_state_percent": {"I 5p": 76, "Ge 4s": 22, "the rest": 2}, "shares_of_the_lowest_empty_state_percent": {"Ge 4p": 78, "I 5p": 4, "the rest": 18}}, "structure": {"cell": {"a": 4.223, "c": 6.895}, "sites": [["Ge", "1a", 0, 0, 0], ["I", "2d", "1/3", "2/3", 0.2534]], "relaxed_in": "r²SCAN+rVV10", "starting_structure": "a calculated one from the Materials Cloud three-dimensional crystals database, as copied in the data set Massive Atomic Diversity"}, "ground_state": {"method": "r²SCAN+rVV10", "program": "our DFT code", "energy_above_hull_meV_per_atom": 0, "magnetic_order": "none"}, "notes_on_the_results": {"notes": ["Part of Ge 4p lies far down, among the s bands, which pull its lower mark down to −11.2 eV, and can pull its centre too, which comes out at −3.79 eV, so neither is given as a value."]}, "run_times": {"this_property": ["Our DFT code, r²SCAN+rVV10 single point with density of states (3 atoms, 196 k-points, 1,800-point k-mesh for the density of states): 15 s on 4 vCPUs (AMD EPYC)."]}}